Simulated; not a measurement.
{"series": "Loss of X from AlEt2X as a radical, in the gas", "what_changes": "the ligand X", "about": "These values are gathered from the members' own records, and the series may have further members that aren't given here. A pair of members is compared in the methods that have both. The methods disagree on it if two put it in opposite orders, each by more than any stated margin, and it's otherwise too close to tell if one is within that margin. Signs are counted likewise. A percentage is null where the mean size is within the margin. Agreement between methods doesn't show that they're right.", "quantities": [{"quantity": "the reaction's enthalpy at 298 K, in kJ/mol", "methods_and_checks": ["Single points, in Gaussian bases, on PBE0-D3(BJ) structures, with shared vibrational and spin–orbit terms. CCSD(T) is in a triple-zeta basis, with MP2's correction to quadruple zeta. A member may never have been made. The check that follows covers only the members that are marked as within it. On 36 measured main-group bond enthalpies (nearly all to H, halogens or alkyls, and none of them to Ga or In), ωB97M-V is off by a mean of 10 kJ/mol (3.1%), and passes the marks that were set beforehand."], "members": [{"member": "AlHEt2 (X = H)", "ωB97M-V": 361.1, "PBE0-D3(BJ)": 333.0, "r²SCAN-D4": 337.9, "ωB97M(2)": 356.4, "CCSD(T)": 355.1}, {"member": "AlEt3 (X = Et)", "ωB97M-V": 328.9, "PBE0-D3(BJ)": 302.2, "r²SCAN-D4": 290.0, "ωB97M(2)": 325.6, "CCSD(T)": 320.1}, {"member": "AlEt2Cl (X = Cl)", "ωB97M-V": 522.2, "PBE0-D3(BJ)": 499.9, "r²SCAN-D4": 505.3, "ωB97M(2)": 513.9, "CCSD(T)": 508.6}], "agreement": {"margin": 4.0, "all methods": {"on_each_member's_sign": {"agree": 3, "disagree": 0}, "on_each_pair's_order": {"agree": 3, "disagree": 0}}, "PBE0-D3(BJ) against ωB97M-V": {"on_each_member's_sign": {"agree": 3, "disagree": 0}, "on_each_pair's_order": {"agree": 3, "disagree": 0}, "mean_difference": -25.7, "mean_absolute_difference_as_percent_of_the_mean_size": 6.4, "mean_absolute_difference_in_changes_between_members_as_percent_of_their_mean_size": 3.0}, "r²SCAN-D4 against ωB97M-V": {"on_each_member's_sign": {"agree": 3, "disagree": 0}, "on_each_pair's_order": {"agree": 3, "disagree": 0}, "mean_difference": -26.3, "mean_absolute_difference_as_percent_of_the_mean_size": 6.5, "mean_absolute_difference_in_changes_between_members_as_percent_of_their_mean_size": 11.4}, "ωB97M(2) against ωB97M-V": {"on_each_member's_sign": {"agree": 3, "disagree": 0}, "on_each_pair's_order": {"agree": 3, "disagree": 0}, "mean_difference": -5.43, "mean_absolute_difference_as_percent_of_the_mean_size": 1.3, "mean_absolute_difference_in_changes_between_members_as_percent_of_their_mean_size": 2.6}, "CCSD(T) against ωB97M-V": {"on_each_member's_sign": {"agree": 3, "disagree": 0}, "on_each_pair's_order": {"agree": 3, "disagree": 0}, "mean_difference": -9.47, "mean_absolute_difference_as_percent_of_the_mean_size": 2.3, "mean_absolute_difference_in_changes_between_members_as_percent_of_their_mean_size": 3.9}}}, {"quantity": "the length of the bond that breaks, in Å", "methods_and_checks": ["Relaxed in PBE0-D3(BJ), in the DFT code. On 33 measured gas-phase bond lengths, PBE0-D3(BJ) is off by a mean of 0.009 Å (0.5%), and passes the marks that were set beforehand."], "members": [{"member": "AlHEt2 (X = H)", "PBE0-D3(BJ)": 1.596}, {"member": "AlEt3 (X = Et)", "PBE0-D3(BJ)": 1.967}, {"member": "AlEt2Cl (X = Cl)", "PBE0-D3(BJ)": 2.116}]}]}